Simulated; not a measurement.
{"formula": "WO3", "space_group": "P4/nmm", "property": "surface energy and band edges", "of": {"face": "(1 1 1)", "termination": "half a plane of O, with W at 0.19 Å beneath it as cut"}, "method": {"name": "r²SCAN on a slab, with HSE06 for the band edges that are marked so", "program": "dft", "known_error": "In our tests on ten faces, ionisation energies were on average 0.4 eV off in HSE06 and 0.8 in r²SCAN, and up to 1.1 and 1.7 too low (MgO), and seven faces' affinities 0.3 and 0.4 eV off on average, and up to 0.9 and 1.2; the surface energy is untested."}, "notes": ["The cut leaves half of one plane on each side, and a face that ends in a whole plane can have very different values.", "The cut breaks 14.7 W–O (1.89 to 2.23 Å) bonds per nm², for the two new faces together.", "The slab is bare and stoichiometric. A learned potential (PET-OMat) chose its cut and starting positions, from which r²SCAN relaxed it, with its middle held. A reconstruction may have been missed.", "The values leave out spin–orbit coupling.", "The remaining notes are on the crystal's structure and ground state.", "A real form can lie above another if it is made at high pressure or temperature. DFT can also misrank two forms, as r²SCAN puts rutile above anatase, and hcp Co above bcc."], "caution": "Some of these results are doubtful; see the notes after them.", "structure": {"origin_choice": 2, "cell": {"a": 5.301, "c": 3.969}, "sites": [["W", "2c", 0.25, 0.25, 0.0699], ["O", "2c", 0.25, 0.25, 0.5082], ["O", "4d", 0, 0, 0]], "relaxed_in": "r²SCAN", "starting_structure": "a calculated one from the Materials Project", "slab": {"atoms": 96, "thickness_A": 16.4, "surface_cell": {"a": 7.5, "b": 10.92, "gamma": 90.0}}}, "values": {"surface_energy_J_per_m2": 0.55, "ionisation_energy_eV": 8.28, "electron_affinity_eV": 7.35, "ionisation_energy_hse06_eV": 9.06, "electron_affinity_hse06_eV": 7.32, "gap_at_face_eV": 0.94, "tensile_surface_stress_averaged_over_directions_N_per_m": 2.3, "outer_atoms_move_out_from_slab_middle_A": {"O": 0.63}}, "measured": ["Measured on WO3 (P21/c): electron affinity 6.4 eV."], "ground_state": {"method": "r²SCAN", "program": "dft", "energy_above_hull_meV_per_atom": 10, "magnetic_order": "none"}, "notes_on_the_results": {"notes": ["Relaxing moves W atoms by up to 2.0 Å, so the values are of a face that has rearranged, and may no longer end as it was cut.", "The surface energy isn't converged with thickness: a thinner slab gives 0.64 J/m².", "The remaining notes are on the crystal's structure and ground state.", "The crystal lies 10 meV per atom above another structure of this formula, a measured one (COD 2106293) in space group P-1.", "At its size, the gap in r²SCAN is typically 20 to 40% too narrow, by our tests, and can be under half the real one."]}, "run_times": {"this_property": ["The learned potential PET-OMat, first guess at the structure, which DFT may not use (8 atoms): 9 s on 4 vCPUs (Intel Xeon).", "The learned potential PET-OMat, screening and relaxations of candidate slabs, 3 runs (at most 128 atoms): from 1.7 min (1 face) to 7.0 min (12 faces) on 16 vCPUs (Intel Xeon), summing to 12 min.", "r²SCAN relaxation in a fixed cell, 6 runs (cell with vacuum): from 35 s (24 atoms, 25 k-points, 6 steps) to 7.9 min (96 atoms, 9 k-points, 9 steps) on 16 vCPUs (AMD EPYC), summing to 21 min.", "r²SCAN single point, 6 runs: from 6 s (8 atoms, 324 k-points) to 36 s (32 atoms, 12 k-points, cell with vacuum) on 4 vCPUs (AMD EPYC), summing to 1.8 min.", "r²SCAN single point, 6 runs (cell with vacuum): from 20 s (40 atoms, 36 k-points) to 98 s (96 atoms, 12 k-points) on 16 vCPUs (AMD EPYC), summing to 4.1 min.", "r²SCAN single point with band energies, 3 runs (cell with vacuum): from 27 s (40 atoms, 36 k-points, bands at 17 k-points) to 3.5 min (96 atoms, 12 k-points, bands at 14 k-points) on 16 vCPUs (AMD EPYC), summing to 5.4 min.", "r²SCAN single point with band energies, 2 runs (8 atoms, bands at 1 k-point): 4 s (175 k-points) and 5 s (250 k-points) on 4 vCPUs (AMD EPYC).", "HSE06 single point with band energies (8 atoms, 175 k-points, bands at 4 k-points): 38 s on 16 vCPUs (AMD EPYC).", "HSE06 single point, 3 runs (cell with vacuum): from 2.0 min (24 atoms, 16 k-points) to 1.7 h (64 atoms, 6 k-points) on 16 vCPUs (AMD EPYC), summing to 1.8 h.", "Together these used 40 vCPU-hours.", "These runs were for 3 cuts of its faces together."]}}